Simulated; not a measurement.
{"formula": "Ba6SbS2Cl3", "space_group": "C2/m", "property": "plasma frequency and Fermi velocity", "method": {"name": "r²SCAN+rVV10", "program": "The DFT code and BoltzTraP2 26.3.1", "known_error": "In our tests on 28 metals, its plasma frequencies missed the measured ones by 13% in the median and were mostly too high, most of all in the magnets Fe and FeSn, at 1.7 and 2.6 times the measured."}, "notes": ["BoltzTraP2 interpolated the bands from 165 irreducible k-points. The sums over the Fermi surface are at 300 K, without spin–orbit coupling. The plasma frequency is Drude's, unscreened. All electrons are taken to have one mean free path λ, which isn't calculated. Correlations that make electrons heavier are left out."], "values": {"plasma_frequency_eV": 2.88, "rms_fermi_velocity_1e5_m_per_s": 5.64, "resistivity_times_mean_free_path_1e-16_ohm_m2": 34.4, "lowest_plasma_frequency_eV": 2.77, "highest_plasma_frequency_eV": 2.94, "resistivity_times_mean_free_path_along_best_axis_1e-16_ohm_m2": 32.4, "resistivity_times_mean_free_path_along_worst_axis_1e-16_ohm_m2": 37.6}, "structure": {"cell": {"a": 7.998, "b": 13.857, "c": 7.838, "beta": 109.93}, "sites": [["Ba", "4i", 0.2682, 0, 0.7589], ["Ba", "8j", 0.245, 0.3256, 0.7595], ["Sb", "2a", 0, 0, 0], ["S", "4g", 0, 0.3332, 0], ["Cl", "2d", 0, 0.5, 0.5], ["Cl", "4h", 0, 0.1612, 0.5]], "relaxed_in": "r²SCAN+rVV10", "starting_structure": "a calculated one from the Alexandria database"}, "ground_state": {"method": "r²SCAN+rVV10", "program": "dft", "energy_above_hull_meV_per_atom": 38, "magnetic_order": "none"}, "notes_on_the_results": {"notes": ["The plasma frequency is 2.94 eV at 6° from [10−1], 2.93 along b and 2.77 at 8° from [101], with a root mean square of 2.88. On their own k-mesh, these sums have 0.34 states per eV and atom at the Fermi level.", "The resistivity times λ is 32.4 × 10⁻¹⁶ Ω m² along b, 33.6 at 13° from a and 37.6 at 13° from the normal to the ab plane, with a harmonic mean of 34.4."]}, "run_times": {"this_property": ["r²SCAN+rVV10 single point with band energies, 3 runs (12 atoms, 5×5×5 k-mesh): from 11 s (bands at 165 k-points) to 32 s (bands at 320 k-points) on 16 vCPUs, summing to 58 s.", "BoltzTraP2, band interpolation and Boltzmann transport, 2 runs (12 atoms, 5 bands): 3 s (64 irreducible k-points) and 5 s (165 irreducible k-points) on 4 vCPUs (AMD EPYC).", "Together these used 16 vCPU-minutes."]}}